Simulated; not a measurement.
{"formula": "CaZn3O4", "space_group": "Cm", "property": "point defect", "of": {"defect": "Ca vacancy"}, "method": {"name": "HSE06 supercell at one k-point, with the atoms held where r²SCAN left them after a search in PBEsol, and corrected for its size", "program": "VASP 6.6.1, with our DFT code for the band gap and the permittivities, and pydefect 0.10.1 for the correction", "known_error": "This sort of defect wasn't checked systematically, but donors' levels deeper than 0.1 eV were 0.3 eV from measured ones on average, and anion vacancies' 0.5 eV; it binds localised holes less deeply than our study in r²SCAN, by up to 2 eV in the widest gaps."}, "notes": ["Charges from +4 to −2 were calculated, in a supercell of 72 atoms whose images lie 10.1 Å apart. There, at one mean-value k-point, away from Γ, VASP relaxed 49 defect structures with PBEsol, and then, with r²SCAN, the best at each charge that the defect held. A relaxation stops, often at its first step in the second functional, once it is predicted to gain under 4 meV more in the first or 8 meV in the second, and that gain is counted. One that runs out of steps may have up to 50 meV left. The size correction (after Kumagai and Oba) uses a static permittivity of 8.8 to 9.5 by axis.", "Only the nearest neighbours are listed, so longer bonds may be left out.", "The remaining notes are on the crystal's structure and ground state.", "The gap of an oxide of Zn, Cd, In or tetravalent Sn in r²SCAN is often half the real one."], "caution": "Some of these results are doubtful; see the notes after them.", "values": {"host_band_gap_eV": 3.02, "stable_charges": [3, 2, 0, -1, -2], "further_charges_may_be_stable": true, "transition_levels": [{"charges": "+3/+2", "above_valence_band_eV": 0.12, "below_conduction_band_eV": 2.9}, {"charges": "+2/0", "above_valence_band_eV": 1.11, "below_conduction_band_eV": 1.92}, {"charges": "0/-1", "above_valence_band_eV": null, "below_conduction_band_eV": null}, {"charges": "-1/-2", "above_valence_band_eV": null, "below_conduction_band_eV": null}]}, "structure": {"cell": {"a": 12.103, "b": 3.374, "c": 5.784, "beta": 117.89}, "sites": [["Ca", "2a", 0, 0, 0], ["Zn", "2a", 0.2402, 0, 0.8913], ["Zn", "2a", 0.5006, 0, 0.4877], ["Zn", "2a", 0.7557, 0, 0.4133], ["O", "2a", 0.0552, 0, 0.6887], ["O", "2a", 0.3087, 0, 0.2922], ["O", "2a", 0.5742, 0, 0.2545], ["O", "2a", 0.7935, 0, 0.7895]], "relaxed_in": "r²SCAN", "starting_structure": "a calculated one from the Alexandria database"}, "ground_state": {"method": "r²SCAN", "program": "our DFT code", "energy_above_hull_meV_per_atom": 100, "magnetic_order": "none"}, "notes_on_the_results": {"notes": ["VASP then ran HSE06 on seven of the defect's structures and on the perfect cell, with the atoms held. Those are the states that were stable in r²SCAN or might become so. The valence-band top is the perfect cell's highest level, moved by r²SCAN's step from its k-point to the true top, and the gap of 3.0 eV is HSE06's by our DFT code.", "A hybrid can put a charge's structures and spins in another order than r²SCAN does, and tends to favour bonds between anions. So any other one that r²SCAN had relaxed was to be repeated too, if by r²SCAN's differences of energy it would come within 0.2 eV of being stable in HSE06, within 0.5 eV at a charge that HSE06 hadn't yet run, or within 0.8 eV where it has more such bonds than r²SCAN's choice. That added one run, at a charge of +4, but that changes none of the stable states.", "As the Fermi level rises through the gap, the defect's charge goes from +3 to +2, then 0, then −1, then −2. (+3/+2) lies 0.12 eV above the valence-band top and 2.90 eV below the conduction-band bottom. (+2/0) lies 1.11 eV above the valence-band top and 1.92 eV below the conduction-band bottom. It takes more than one electron at once (negative U), and there the charge +1 lies 0.44 eV higher.", "At a charge of −2, its 4 nearest O (at first 2.14 to 2.21 Å away) move about 0.05 Å inwards. At a charge of −1, with one unpaired electron and 92% of the atoms' spin on two O, its 4 nearest O (at first 2.14 to 2.21 Å away) move about 0.15 Å inwards. At a charge of 0, its 4 nearest O (at first 2.14 to 2.21 Å away) move by up to 0.1 Å outwards and 0.6 Å inwards, and two O have formed a bond of 1.52 Å. At a charge of +2, one O atom nearby moves 2.5 Å, into the empty site, and then has 2 O at 1.45 Å. At a charge of +3, with one unpaired electron and 67% of the atoms' spin on one O, one O atom nearby moves 2.4 Å, into the empty site, and then has 2 O at 1.43 Å.", "At a charge of 0, HSE06 leaves a force of 0.9 eV/Å, net of any in the perfect cell, on an atom, so that state might gain up to some tenths of an eV by relaxing.", "At a charge of 0 or above, the vacancy's holes can bond the anions around it in many ways. So further starting structures brought those anions together, or moved one towards the empty site. The most promising new structures, if any, were also relaxed in r²SCAN, and count where it finds them clearly lower. A still lower one isn't ruled out. That near the valence-band top, and at so high a charge, (+3/+2) may not lie in the gap at all, given the error of the correction for the cell's size.", "The study in r²SCAN has these doubts, which the hybrid hasn't tested. With the Fermi level at the conduction-band bottom, Zn on Ca's site and a distant vacancy of Zn together may cost less, so there this vacancy may turn into such a pair.", "The charge −1 is stable by only 0.03 eV, which is within this method's error, so it may not be stable at all. HSE06 often makes so wide a gap too narrow, by a few tenths of an eV or, in the widest, by over 2 eV, so levels may lie further from one edge or both than is given, and one just inside the true gap may be missed.", "Separate calculations, on this crystal or similar ones, suggest that, at a charge of 0, −1 or −2, the vacancy may have a lower structure than this search found, in which an atom of another element has left its own site for the empty one. So the values that this is estimated to change most aren't given, and others may be off by some tenths of an eV. The other values and notes are for the structures that were found, which may persist behind a barrier that wasn't calculated.", "The remaining notes are on the crystal's structure and ground state.", "Learned potentials relaxed some other structures of this formula and put them higher, and DFT didn't calculate them, so one may still be lower."]}, "run_times": {"this_property": ["Our DFT code, r²SCAN single point (8 atoms, 96 k-points): 8 s on 4 vCPUs (AMD EPYC).", "Our DFT code, HSE06 single point with band energies (8 atoms, 108 k-points, bands at 1 k-point): 39 s on 16 vCPUs (AMD EPYC).", "Our DFT code, r²SCAN single point with band energies (8 atoms, 225 k-points, bands at 4 k-points): 11 s on 4 vCPUs (AMD EPYC).", "Our DFT code, r²SCAN DFPT Γ-point phonons, permittivity and Born charges with their ground state (8 atoms, 135 k-points, further k-points of its own for the field's response): 37 s on 16 vCPUs (AMD EPYC).", "pydefect, finite-size charge corrections, 65 runs: 2 to 4 s each on 4 vCPUs (Intel Xeon), summing to 2.4 min.", "Its runs, timed or not, include those on the perfect crystal, and the semilocal search for the defect's structures."]}}